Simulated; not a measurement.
{"formula": "Mg2Ni12P7", "space_group": "P-6", "property": "orbital make-up of the electronic states", "method": {"name": "r²SCAN, with Löwdin's projections of the states", "program": "our DFT code", "known_error": "In our tests on 61 crystals, our DFT code and VASP agreed within 0.05 eV on a centre and 1 point on a share nine times in ten, but another choice of orbitals often changes a share by 10 to 60% of itself, and typically moves a centre by 0.1 eV, or by 0.3 for an early metal's d and 0.7 for a metal's p."}, "notes": ["Our DFT code projects the states on free atoms' orbitals, made orthogonal by Löwdin's method, and our own script averages over energy, so counts and shares are approximate.", "A shell's centre is the mean energy of the middle 80% of its filled states, over all its element's atoms, and its marks are the means around their 10% and 90% points. Its count includes its share of the bonds, so a formally empty shell has one too.", "Energies are from the Fermi level, and states are counted down to −12 eV, or −17 for P 3p. A shell may have gaps between its marks, so its centre is a mean and needn't be a level. Weight in a distant band can pull a mark far out, and the centre too.", "Densities of states are of both spins, and are converged to about 5%, except beside narrow peaks and in dips. Those at the Fermi level are averaged over about 0.1 eV, so beside a steep edge they take in its tail.", "The rest of the states lies in shells that aren't named, such as most elements' outer s, or in no orbital, as between the atoms. Most metals' empty p shells aren't projected on, so their neighbours' counts and shares take in part of that weight."], "values": {"filled_shells": {"Ni 3d": {"electrons_per_atom": 8.9, "centre_eV": -2.67, "lower_mark_eV": -4.9, "upper_mark_eV": -1.1}, "P 3p": {"electrons_per_atom": 4.0, "centre_eV": -5.59, "lower_mark_eV": -7.7, "upper_mark_eV": -1.8}}, "states_at_the_fermi_level_per_eV_per_atom": 0.64, "mean_states_per_eV_per_atom_in_ranges_from_the_fermi_level": {"−1.5 to 0 eV": 0.64, "−0.3 to 0 eV": 0.54, "0 to 0.3 eV": 0.52, "0 to 1.5 eV": 0.44}, "shares_at_the_fermi_level_percent": {"Ni 3d": 64, "P 3p": 26, "the rest": 10}, "states_at_the_fermi_level_per_eV_per_atom_of_its_element": {"Ni 3d": 0.72, "P 3p": 0.5}}, "structure": {"cell": {"a": 8.97, "c": 3.542}, "sites": [["Mg", "1a", 0, 0, 0], ["Mg", "1d", "1/3", "2/3", 0.5], ["Ni", "3j", 0.1043, 0.3995, 0], ["Ni", "3j", 0.3894, 0.2111, 0], ["Ni", "3k", 0.0476, 0.7699, 0.5], ["Ni", "3k", 0.545, 0.1168, 0.5], ["P", "1e", "2/3", "1/3", 0], ["P", "3j", 0.0796, 0.6281, 0], ["P", "3k", 0.257, 0.0389, 0.5]], "relaxed_in": "r²SCAN", "starting_structure": "a calculated one from the Open Quantum Materials Database"}, "ground_state": {"method": "r²SCAN", "program": "our DFT code", "energy_above_hull_meV_per_atom": 0, "magnetic_order": "none"}, "notes_on_the_results": {"notes": ["Within 1.5 eV of the Fermi level the density of states, per eV and atom and averaged over about 0.1 eV, is highest (0.92) at −0.95 eV. Within 1.5 eV of the Fermi level it is lowest (0.34) at +0.95 eV."]}, "run_times": {"this_property": ["Our DFT code, r²SCAN single point with density of states (21 atoms, 250 k-points, 1,539-point k-mesh for the density of states): 73 s on 16 vCPUs (AMD EPYC)."]}}